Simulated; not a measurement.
{"title": "Diffusion of Be through Nb₄N₃, as an interstitial", "series": ["Be in conducting nitrides, between the sites", "Guests in Nb₄N₃, between the sites"], "method": "Plane-wave PAW DFT in our DFT code, in a neutral periodic cell of the ideal crystal, of fixed size, at 0 K, with no zero-point energy or spin–orbit coupling. The learned potentials PET-MAD-S 1.6 and PET-OMat-S 1.0 proposed starting structures, and give none of the values. r²SCAN relaxed them with quicker settings: a 2×2×2 k-mesh, a smearing of 0.2 eV, coarser grids, larger cores for a host's late metals, and plane waves that fade out around 390 eV. r²SCAN's energies are single points at those structures, on a 6×6×6 mesh (interpolated from a coarser one) with that cutoff at 510 eV and a search for lower electronic and magnetic states, and are extrapolated from a smearing of 0.1 eV to none. PBEsol, RPBE and optB86b-vdW gave single points on the coarse mesh, with spin only where r²SCAN has moments and with those structures stretched to each one's own lattice, and take r²SCAN's correction for the mesh. As a second code, VASP repeated r²SCAN's single points on the coarse mesh, at 600 eV and with its own PAW datasets, and takes the same correction. It's left out where its run seems to have lost the guest's moment, or didn't converge.", "search": "As the barrier was high, each potential first led a narrow search of its own. Since a low form had been set aside, a wider search let a displaced atom go about 6.1 Å from the guest, in place of 4.7. That one is kept, and with the quicker settings its highest saddle lay 0.09 eV lower in r²SCAN. In it the potential found 11 forms and tried 74 paths between them. Over all the searches, r²SCAN made 53 relaxations, screened the saddles that could matter by single points, and made 18 climbing-image elastic bands, from bent starts. No saddle's vibrations were calculated. The search lets the guest push out a host atom that stays near, but adds no other defect to the ideal crystal. This is diffusion through the perfect lattice, while in a real film grain boundaries are often much faster.", "definitions": "The migration barrier is the highest saddle of the lowest path found on which the guest can travel without end, over the defect's lowest form. The highest saddle over the guest's own element is the solution energy plus the barrier. The guest comes from hexagonal close-packed Be. A relaxation volume is by how much the defect would swell the crystal at a fixed shape (which the bulk modulus also assumes), and directions are on the conventional cell's three axes.", "known_errors": "Interstitials' barriers in compounds haven't been checked against measurements. In tests, a final mesh 1.6 times as dense moved 9 barriers by 0.01 eV on average (0.4% of their size, and 0.03 eV at most), and 21 vacancies' formation energies by 0.03 eV on average (1.4% of their size, and 0.13 eV at most). Cells of twice the size moved 14 barriers by 0.09 eV on average (3.0% of their size, and 0.39 eV at most), and 12 vacancies' formation energies by 0.07 eV on average (2.3% of their size, and 0.29 eV at most). VASP in our DFT code's place moved 7 barriers by 0.01 eV on average (0.3% of their size, and 0.02 eV at most), and 4 vacancies' formation energies by 0.01 eV on average (0.3% of their size, and 0.02 eV at most). The search can miss a lower path or form. Of 53 routes that a test searched again, twice as hard and with other potentials, 4 ended with a saddle or a resting form over 0.1 eV lower, and 2 with one that much higher, by up to 23% of the barrier. ", "host": {"name": "Nb₄N₃", "structure": "Nb₄N₃ type, which is rock salt with ordered vacancies on a quarter of the nitrogen sites", "space_group": "I4/mmm (139)", "r²SCAN lattice constants, Å": [4.396, 4.396, 8.615], "r²SCAN bulk modulus, GPa": 299, "supercell": "112 sites, at least 12.31 Å from their images", "formation energy, eV per atom": {"r²SCAN": -1.13, "PBEsol": -1.17, "RPBE": -0.84, "optB86b-vdW": -1.16, "r²SCAN in VASP": -1.14}, "r²SCAN mean Bader charges, e": {"Nb": 1.36, "N": -1.82}, "r²SCAN chemical potentials, in eV from the pure elements'": {"Nb-rich (where N vacancies cost nothing)": {"Nb": -0.1, "N": -2.51}, "N-rich (where Nb vacancies cost nothing)": {"Nb": -1.73, "N": -0.34}}}, "values": {"migration barrier, eV": {"r²SCAN": 3.87, "PBEsol": 4.12, "RPBE": 3.8, "optB86b-vdW": 3.96, "r²SCAN in VASP": 3.88}, "solution energy, eV": {"r²SCAN": 1.19, "PBEsol": 1.04, "RPBE": 1.07, "optB86b-vdW": 1.03, "r²SCAN in VASP": 1.2}, "highest saddle over the guest's own element, eV": {"r²SCAN": 5.06, "PBEsol": 5.16, "RPBE": 4.88, "optB86b-vdW": 4.99, "r²SCAN in VASP": 5.08}, "directions": "That barrier is for travel within the (0 0 1) plane or any equivalent.", "migration barrier in all three dimensions (an upper bound), eV": {"r²SCAN": 4.09, "PBEsol": 4.31, "RPBE": 3.99, "optB86b-vdW": 4.19, "r²SCAN in VASP": 4.12}, "agreement": "r²SCAN, PBEsol, RPBE and optB86b-vdW put the migration barrier from 3.80 to 4.12 eV, a spread of 8% of r²SCAN's value."}, "rates": {"about": "Each is log₁₀ of a rate in s⁻¹, as ν exp(−E/kT) with that functional's energy. ν is 13 THz, the frequency in a sine-shaped well of the limiting hop's r²SCAN height, length and mass. That leaves out the entropy and the number of equivalent hops, which can add two or more decades, and an error of 0.1 eV is 0.75 decades at 400 °C.", "one interstitial's passages over the highest saddle": {"100 °C": {"r²SCAN": -39.2, "PBEsol": -42.5, "RPBE": -38.3, "optB86b-vdW": -40.4}, "400 °C": {"r²SCAN": -15.9, "PBEsol": -17.7, "RPBE": -15.4, "optB86b-vdW": -16.6}, "800 °C": {"r²SCAN": -5.1, "PBEsol": -6.2, "RPBE": -4.8, "optB86b-vdW": -5.5}}}, "the lowest form, in r²SCAN": {"form": "The guest lies off the sites, 2.08 Å from the nearest.", "guest's nearest atoms' distances, Å": {"Nb": [2.22, 2.22, 2.26, 2.26, 2.26, 2.26]}, "guest's Bader charge, e": 0.41, "guest's Bader volume, Å³": 5.4, "guest's moment, μB": 0.0, "relaxation volume, Å³": 6.5, "atoms around the guest (x y z from it, Å)": "Nb 0.00 0.00 -2.22; Nb 0.00 0.01 2.22; Nb 0.00 -2.26 0.00; Nb 2.26 0.00 0.00; Nb -2.26 0.00 0.00; Nb 0.00 2.26 0.00; N 0.00 -2.21 -2.16; N 2.21 0.00 2.16; N 2.21 0.00 -2.16; N -2.21 0.00 -2.16; N 0.00 -2.21 2.16; N 0.00 2.21 -2.16; N -2.21 0.00 2.16; N 0.00 2.21 2.16; N 2.20 -2.20 0.00; N -2.20 -2.20 0.00; N -2.20 2.20 0.00; N 2.20 2.20 0.00"}, "the highest saddle, in r²SCAN": {"on a hop in which": "the guest moves 3.03 Å", "guest's nearest atoms' distances, Å": {"Nb": [2.05, 2.06, 2.44, 2.51, 2.52, 2.57]}, "guest's Bader charge, e": 0.65, "guest's Bader volume, Å³": 5.0, "guest's moment, μB": 0.0, "relaxation volume, Å³": 10.1, "atoms around the guest (x y z from it, Å)": "Nb 1.47 0.02 -1.44; Nb -1.54 0.00 1.37; Nb 1.01 2.00 0.98; Nb 1.00 -2.07 1.01; Nb -1.08 -2.02 -1.05; Nb -1.09 2.06 -1.07; N 1.11 -2.20 -1.23; N -1.23 -2.22 1.09; N -1.22 2.25 1.07; N 1.12 2.24 -1.24; Nb 1.02 -0.02 3.07; Nb 3.18 0.01 0.97; Nb -1.12 0.02 -3.23"}, "path": {"about": "Energies here are r²SCAN's with the quicker settings, over form A, which is the lowest with the final ones. These hops can be repeated without end, and each round advances the guest by 4.4 Å along [1 0 0] on average.", "forms": {"A": {"energy, eV": 0.0, "form": "The guest lies off the sites, 2.08 Å from the nearest."}, "B": {"energy, eV": 1.13, "form": "The guest lies off the sites, 2.06 Å from the nearest. Empty or shared site: N (3.1 Å from the guest). An atom of N (5.3 Å from the guest) lies off the sites, 2.14 Å from an atom of Nb."}, "C": {"energy, eV": 1.63, "form": "The guest is on a site of N, 0.04 Å from its centre. An atom of N (3.1 Å from the guest) lies off the sites, 2.15 Å from an atom of Nb."}}, "hops": [{"from": "A", "to": "B", "in which": "an atom of N moves 3.08 Å", "top, eV": 3.74}, {"from": "B", "to": "C", "in which": "the guest moves 3.03 Å", "top, eV": 4.01}, {"from": "C", "to": "B", "in which": "the guest moves 3.03 Å", "top, eV": 4.01}, {"from": "B", "to": "A", "in which": "an atom of N moves 3.08 Å", "top, eV": 3.74}]}, "run_times": ["r²SCAN relaxation of the perfect supercell, in our DFT code (112 atoms): 61 s on 16 vCPUs (AMD EPYC).", "r²SCAN single points at the full cutoff, on the fine mesh with a search for lower electronic states, and on the coarse mesh, in our DFT code (112 atoms): 877 s on 16 vCPUs (AMD EPYC).", "single points in PBEsol, RPBE, optB86b-vdW, in our DFT code (112 atoms): 143 s on 8 vCPUs (AMD EPYC).", "relaxations of a reference crystal or molecule in each functional, in our DFT code, 8 runs (1 to 7 atoms): 6 to 106 s each on 8 vCPUs (AMD EPYC).", "a search for forms and paths with the learned potential PET-OMat-S 1.0, which only proposes structures, 2 runs (113 atoms): 665 to 819 s each on 8 vCPUs (AMD EPYC).", "a stretch of the search for the lowest path, which is many r²SCAN relaxations and elastic bands, in our DFT code, 3 runs (113 atoms): 157 to 206 s each on one H100.", "a search for forms and paths with the learned potential PET-MAD-S 1.6, which only proposes structures (113 atoms): 2,381 s on 8 vCPUs (AMD EPYC).", "r²SCAN single points at the full cutoff, on the fine mesh with a search for lower electronic states, and on the coarse mesh, in our DFT code, 5 runs (113 atoms): 40 to 53 s each on one H100.", "single points in PBEsol, RPBE, optB86b-vdW, in our DFT code (113 atoms): 31 s on one H100."]}